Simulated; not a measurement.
{"series": "Core levels after adsorption of the hydrides of group 15 on bare α-Al₂O₃(0001)", "what_changes": "the element", "about": "These values are gathered from the members' own records, and the series may have further members that aren't given here. A pair of members is compared in the methods that have both. The methods disagree on it if two put it in opposite orders, each by more than any stated margin, and it's otherwise too close to tell if one is within that margin. Signs are counted likewise. A percentage is null where the mean size is within the margin. Agreement between methods doesn't show that they're right.", "quantities": [{"quantity": "shift of the named atom's line from the free molecule's, in eV", "methods_and_checks": ["Plane-wave PAW DFT in VASP 6.6.1, as the difference of total energies with and without a core hole, corrected on a surface for the hole's periodic images. Each functional takes the same structure, which r²SCAN+rVV10 in our DFT code relaxed, mostly from a learned potential's proposal. Each element's binding energies are tied to one measured line, so the functionals' agreement on their size shows little, and it's their changes between members that test them. The runs have a frozen core, and on our test molecules r²SCAN's 2p shifts of Al, Si, P and S were on average 6 to 7% larger than all-electron PySCF's, by up to 0.6 eV, and some metals' were off by as large a share or more. A small shift whose initial- and final-state parts nearly cancel can be off by a larger one. A member with unlike atoms of an element gives the sort that its note names. Unless the quantity names an element, that atom can be of another element from one member to the next, as the one that binds comes first. Outside metals each face has its own zero, its vacuum level, so a change of binding energy between faces includes that of their potentials, and spectra wouldn't show it as it stands. Members can differ in their site and coverage, and their own records have the known errors."], "members": [{"member": "NH3", "note": "1s of N in NH3, bonded to 3 H, and to Al of the surface; counted from free NH3's N bonded to 3 H", "r²SCAN": 1.84, "HSE06": 1.87, "PBEsol": 1.76}, {"member": "PH3", "note": "2p3/2 of P in PH3, bonded to 3 H, and to Al of the surface; counted from free PH3's P bonded to 3 H; its sort is unchecked against measurements", "r²SCAN": 0.72, "HSE06": 0.78, "PBEsol": 0.61}, {"member": "AsH3", "note": "3d5/2 of As in AsH3, bonded to 3 H, and to Al of the surface; counted from free AsH3's As bonded to 3 H; its sort is unchecked against measurements", "r²SCAN": 0.54, "HSE06": 0.59, "PBEsol": 0.45}], "agreement": {"margin": 0.1, "all methods": {"on_each_member's_sign": {"agree": 3, "disagree": 0}, "on_each_pair's_order": {"agree": 3, "disagree": 0}}, "HSE06 against r²SCAN": {"on_each_member's_sign": {"agree": 3, "disagree": 0}, "on_each_pair's_order": {"agree": 3, "disagree": 0}, "mean_difference": 0.0467, "mean_absolute_difference_as_percent_of_the_mean_size": 4.5, "mean_absolute_difference_in_changes_between_members_as_percent_of_their_mean_size": 2.3}, "PBEsol against r²SCAN": {"on_each_member's_sign": {"agree": 3, "disagree": 0}, "on_each_pair's_order": {"agree": 3, "disagree": 0}, "mean_difference": -0.0933, "mean_absolute_difference_as_percent_of_the_mean_size": 9.0, "mean_absolute_difference_in_changes_between_members_as_percent_of_their_mean_size": 2.3}}}, {"quantity": "shift from the substrate's own line, of a surface atom that the species has changed, in eV", "methods_and_checks": ["Plane-wave PAW DFT in VASP 6.6.1, as the difference of total energies with and without a core hole, corrected on a surface for the hole's periodic images. Each functional takes the same structure, which r²SCAN+rVV10 in our DFT code relaxed, mostly from a learned potential's proposal. Each element's binding energies are tied to one measured line, so the functionals' agreement on their size shows little, and it's their changes between members that test them. The runs have a frozen core, and on our test molecules r²SCAN's 2p shifts of Al, Si, P and S were on average 6 to 7% larger than all-electron PySCF's, by up to 0.6 eV, and some metals' were off by as large a share or more. A small shift whose initial- and final-state parts nearly cancel can be off by a larger one. A member with unlike atoms of an element gives the sort that its note names. Unless the quantity names an element, that atom can be of another element from one member to the next, as the one that binds comes first. Outside metals each face has its own zero, its vacuum level, so a change of binding energy between faces includes that of their potentials, and spectra wouldn't show it as it stands. Members can differ in their site and coverage, and their own records have the known errors."], "members": [{"member": "NH3", "note": "2p3/2 of surface Al bonded to 3 O, and to N of the species", "r²SCAN": -0.26, "HSE06": -0.21, "PBEsol": -0.14}, {"member": "PH3", "note": "2p3/2 of surface Al bonded to 3 O, and to P of the species; its sort is unchecked against measurements", "r²SCAN": -0.24, "HSE06": -0.18, "PBEsol": -0.11}, {"member": "AsH3", "note": "2p3/2 of surface Al bonded to 3 O, and to As of the species; its sort is unchecked against measurements", "r²SCAN": -0.19, "HSE06": -0.14, "PBEsol": -0.07}], "agreement": {"margin": 0.1, "all methods": {"on_each_member's_sign": {"agree": 2, "disagree": 0, "too_close_to_tell": 1}, "on_each_pair's_order": {"agree": 0, "disagree": 0, "too_close_to_tell": 3}}, "HSE06 against r²SCAN": {"on_each_member's_sign": {"agree": 3, "disagree": 0}, "on_each_pair's_order": {"agree": 0, "disagree": 0, "too_close_to_tell": 3}, "mean_difference": 0.0533, "mean_absolute_difference_as_percent_of_the_mean_size": 23.2, "mean_absolute_difference_in_changes_between_members_as_percent_of_their_mean_size": null}, "PBEsol against r²SCAN": {"on_each_member's_sign": {"agree": 2, "disagree": 0, "too_close_to_tell": 1}, "on_each_pair's_order": {"agree": 0, "disagree": 0, "too_close_to_tell": 3}, "mean_difference": 0.123, "mean_absolute_difference_as_percent_of_the_mean_size": 53.6, "mean_absolute_difference_in_changes_between_members_as_percent_of_their_mean_size": null}}}]}